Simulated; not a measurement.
{"title": "On LiF(100), SiBr₄ hands one Br to one Li atom, and leaves with one of the surface's halogen atoms", "sort": "barrier of a ligand exchange", "process": "A model of a step in thermal atomic layer etching. Materials and reagents are varied systematically, so this pair needn't be a known or workable etch.", "equation": "F* + SiBr₄ → Br* + SiFBr₃", "notation": "A star marks what is bound to the surface. Each gas is the one written molecule, though some would condense or form dimers, as those of Al and Ga do strongly.", "surface": "LiF(100). The reacting atom is one of the top Li atoms, chosen for its low coordination. It starts with 5 F as neighbours, of which no F is terminal. Only paths that hand the ligand to that atom were searched.", "series": [{"series": "On fluorides and fluorinated surfaces, SiBr₄ hands one Br to a metal atom, and leaves with one of the surface's halogen atoms", "what_changes": "the surface", "here": "LiF(100)"}, {"series": "On LiF(100), a reagent hands one Br to one Li atom, and leaves with one of the surface's halogen atoms", "what_changes": "the reagent", "here": "SiBr₄"}, {"series": "On LiF(100), SiL₄ hands one L to one Li atom, and leaves with one of the surface's halogen atoms", "what_changes": "the ligand L", "here": "Br"}], "method": {"slab": "The slab was cut from the crystal, at r²SCAN+rVV10's lattice, as a stoichiometric and nonpolar one whose ending the learned potential PET-MAD chose. Both its sides were relaxed in r²SCAN+rVV10 before its lowest atoms were held. For this record DFT relaxed all but the 60 held atoms of the slab's 150 (Li₇₅F₇₅), in a periodic cell of 11.58 by 11.58 Å at 118° (1.18 nm²) that is 27.5 Å high.", "dft": "Plane-wave PAW DFT in our DFT code, with a cutoff of 570 eV (around which the plane waves fade out), the Γ point alone, Gaussian smearing of 0.02 eV and a dipole correction. Each gas is one molecule in a box, at the same cutoff. Structures were converged on r²SCAN+rVV10's own forces, to 0.03 eV/Å unless a doubt says otherwise, by our optimiser, in which a learned potential only chooses the next point. Each energy is then a single point with a search for lower electronic states, magnetic ones included. The values in HSE06-D3(BJ), rev-vdW-DF2, RPBE and ωB97M-V are such single points on r²SCAN+rVV10's structures, and not those methods' own minima or saddles. RPBE has no dispersion term, so can put a state that dispersion binds, as it does a large adsorbed molecule, far too high. VASP 6.6.1 repeated r²SCAN+rVV10's single points, with its own PAW datasets and a cutoff of 600 eV.", "search": "Paths were searched with the potential PET-MAD (PET-MAD-S 1.6, learned from r²SCAN without spin), with D3(BJ) added. From 64 choices of reacting atoms it relaxed 200 poses with the bonds half made, tried to climb from 32 of them to saddles, and drove the bonds from 20 other starts, and found 32 paths, repeats included. The choices were of these sorts: Si goes to a bridging F of the same Li atom; Si goes to a bridging F that isn't bonded to that Li atom. 4 of the lowest paths were then tried in the DFT run that was kept. The record gives one that runs downhill from the gas if there is one, and otherwise the lowest, preferring those without side reactions. Each saddle has a negative curvature in DFT, and was followed down on both sides. A lower path, or another reaction altogether, may exist. Any barrier between the gas and the path's start wasn't searched for in DFT. Where a path's products lie above its saddle, it was ranked mostly by their energy in the potential. The chosen path began with the reagent's centre already on the anion, so DFT also sought the way there, by drawing that bond apart. The given path starts with the steps that it found. The potential also searched for deeper bound states, from about 30 starts in which the ligand had already passed. By the potential, none was deep enough for its rise to the products to exceed the path's largest.", "zero_point_terms": "They are harmonic, from the vibrations of 15 atoms at and around the reacting bonds, with all the others held.", "warnings": "The optimiser's points go through the program's interface for dynamics, which can warn of a trajectory's energy whenever the search jumps to an unrelated structure. A real change of electronic state at a given structure shows against its single point, and is then listed as a doubt."}, "known_errors": ["This sort missed our check against the temperatures at which chlorosilanes begin to exchange Cl for F on fluoride powders, which tests only an order. Over 14 cases, the path's highest point over the free reagent in r²SCAN+rVV10 put 16 of 22 like pairs (73%) in the measured order, where the mark was 75% and chance gives 50%. No other reagent or sort of surface was tested. Si(CH₃)₄, which doesn't react, lay above SiCl₄ on 5 of the 5 fluorides that have both values, where the mark was 5 of 6. No single step's measured barrier was found.", "A search with twice the effort and another seed led DFT to a highest saddle or a product over 0.1 eV lower in 8 of 28 repeated cases (by up to 1.19 eV), and to another sort of outcome in 3. On bare oxides alone, it found a lower one in 4 of 7. A finer k-mesh changed 14 cases' energies by 0.003 eV on average (0.4% of their mean size), and by at most 0.01.", "Molecules and crystals passed our check of the changes between like cases, against measured or tabulated enthalpies, which include the vibrations that these energies lack. r²SCAN+rVV10's mean errors, with their shares of the enthalpies' mean size, were 0.17 eV (5%) for 19 sublimations of halides, 0.10 eV (9%) for 13 gaseous dimers and adducts, 0.31 eV (33%) for 9 gas reactions that each exchange two to four F for Cl (half of it from InF₃ alone) and 0.33 eV (35%) for 4 reactions that form gaseous acetylacetonates. In the first two groups its values mostly lie above the enthalpies. On r²SCAN+rVV10's structures the four shares were 4, 8, 50 and 52% in HSE06-D3(BJ); 11, 10, 39 and 46% in rev-vdW-DF2; 43, 42, 41 and 53% in RPBE; 4, 5, 35 and 24% in ωB97M-V.", "Energies are electronic ones, extrapolated to no smearing, with no zero-point, thermal or entropy terms and no spin–orbit coupling. They hold for this slab and coverage, and the slab's size wasn't varied for this case."], "doubts": ["Some of these results are doubtful; see the notes after them."], "reacting_bonds": {"site_and_mechanism": "Si goes to a bridging F of the same Li atom", "bonds_to_form": ["Br153–Li52", "Si151–F123"], "bonds_to_break": ["Si151–Br153"], "bonds_free_to_break_or_stay": ["F123–Li52"]}, "outcome": "Two saddles were found on the path.", "values": [{"quantity": "barrier", "definition": "The energy of saddle 2 less that of the path's start. It's the path's largest rise from a minimum to a later saddle.", "eV": {"r²SCAN+rVV10": 0.9, "HSE06-D3(BJ)": 0.85, "rev-vdW-DF2": 0.93, "RPBE": 1.03, "ωB97M-V": 0.9, "r²SCAN+rVV10 in VASP": 0.94}, "agreement": "The slab's 4 methods with dispersion span 0.08 eV, or 9% of r²SCAN+rVV10's value.", "zero_point_term_to_add_eV": {"r²SCAN+rVV10": 0.02}}, {"quantity": "saddle's energy from the gas", "definition": "The energy of saddle 2 less that of the reactants apart. It's negative where the saddle lies below the gas's level.", "eV": {"r²SCAN+rVV10": 0.45, "HSE06-D3(BJ)": 0.06, "rev-vdW-DF2": 0.59, "RPBE": 1.31, "ωB97M-V": 0.46, "r²SCAN+rVV10 in VASP": 0.48}, "agreement": "The slab's 4 methods with dispersion agree on the sign, and span 0.53 eV, or 118% of r²SCAN+rVV10's value. RPBE, without dispersion, has the same sign as r²SCAN+rVV10.", "zero_point_term_to_add_eV": {"r²SCAN+rVV10": 0.03}}, {"quantity": "reverse barrier", "definition": "The energy of saddle 2 less that of the path's end. It's the largest such rise on the way back from the path's end.", "eV": {"r²SCAN+rVV10": 1.18, "HSE06-D3(BJ)": 1.17, "rev-vdW-DF2": 1.04, "RPBE": 1.04, "ωB97M-V": 1.21, "r²SCAN+rVV10 in VASP": 1.19}, "agreement": "The slab's 4 methods with dispersion span 0.17 eV, or 14% of r²SCAN+rVV10's value.", "zero_point_term_to_add_eV": {"r²SCAN+rVV10": 0.0}}, {"quantity": "largest rise", "definition": "Each method's own largest rise from one state to a later one, between the reactants and the products, among the states that it calculated. In r²SCAN+rVV10 it's from the path's start to saddle 2.", "eV": {"r²SCAN+rVV10": 0.9, "HSE06-D3(BJ)": 0.85, "rev-vdW-DF2": 0.93, "RPBE": 1.31, "ωB97M-V": 0.9, "r²SCAN+rVV10 in VASP": 0.94}, "agreement": "The slab's 4 methods with dispersion span 0.08 eV, or 9% of r²SCAN+rVV10's value.", "zero_point_term_to_add_eV": {"r²SCAN+rVV10": 0.02}}, {"quantity": "adsorption energy", "definition": "The energy of the path's start less that of the reactants apart. It's negative where the gas binds, before it reacts. Only places near the reacting sites were searched.", "eV": {"r²SCAN+rVV10": -0.45, "HSE06-D3(BJ)": -0.79, "rev-vdW-DF2": -0.34, "RPBE": 0.29, "ωB97M-V": -0.45, "r²SCAN+rVV10 in VASP": -0.46}, "agreement": "The slab's 4 methods with dispersion agree on the sign, and span 0.45 eV, or 100% of r²SCAN+rVV10's value. RPBE, without dispersion, has the opposite sign to r²SCAN+rVV10.", "zero_point_term_to_add_eV": {"r²SCAN+rVV10": 0.0}}, {"quantity": "reaction energy", "definition": "The energy of the products apart less that of the reactants apart. It's negative where the step releases energy. The surface after was relaxed from this path's end, and may not be in its lowest form.", "eV": {"r²SCAN+rVV10": -0.22, "HSE06-D3(BJ)": -0.34, "rev-vdW-DF2": -0.07, "RPBE": 0.02, "ωB97M-V": -0.26, "r²SCAN+rVV10 in VASP": -0.19}, "agreement": "The slab's 4 methods with dispersion agree on the sign, and span 0.27 eV, or 123% of r²SCAN+rVV10's value.", "zero_point_term_to_add_eV": {"r²SCAN+rVV10": 0.01}}, {"quantity": "reaction energy before anything leaves", "definition": "The energy of the path's end less that of the reactants apart.", "eV": {"r²SCAN+rVV10": -0.73, "HSE06-D3(BJ)": -1.11, "rev-vdW-DF2": -0.44, "RPBE": 0.27, "ωB97M-V": -0.75, "r²SCAN+rVV10 in VASP": -0.71}, "agreement": "The slab's 4 methods with dispersion agree on the sign, and span 0.67 eV, or 92% of r²SCAN+rVV10's value. RPBE, without dispersion, has the opposite sign to r²SCAN+rVV10.", "zero_point_term_to_add_eV": {"r²SCAN+rVV10": 0.03}}, {"quantity": "desorption energy of what leaves", "definition": "The energy of the products apart less that of the path's end. It includes the surface's relaxation afterwards, and no barrier to it was searched for.", "eV": {"r²SCAN+rVV10": 0.51, "HSE06-D3(BJ)": 0.77, "rev-vdW-DF2": 0.38, "RPBE": -0.25, "ωB97M-V": 0.5, "r²SCAN+rVV10 in VASP": 0.52}, "agreement": "The slab's 4 methods with dispersion agree on the sign, and span 0.39 eV, or 76% of r²SCAN+rVV10's value. RPBE, without dispersion, has the opposite sign to r²SCAN+rVV10.", "zero_point_term_to_add_eV": {"r²SCAN+rVV10": -0.01}}], "rate_constants": {"about": "log₁₀ of rates in s⁻¹ over one saddle at one site, by harmonic transition-state theory. Each takes its method's energies, and r²SCAN+rVV10's quantum vibrations of the atoms that the zero-point terms cover, with those under 50 cm⁻¹ raised to that. The spread is that of the methods with dispersion. It isn't the whole error, since tunnelling, other paths, anharmonic motion and the other atoms' entropy are left out. None is given where a barrier is too low for the theory, or from a molecule that the method binds by under 3kT. They haven't been checked against measurements, and aren't rates of growth or etching.", "tables": [{"of": "From the gas over saddle 2. It's for a free site and an ideal gas at 1 Torr, and holds while adsorbed molecules mostly desorb again. None is given where they would mostly fill the site.", "rates": [{"celsius": 150, "log10_per_second": {"r²SCAN+rVV10": -5.9, "HSE06-D3(BJ)": -1.3, "rev-vdW-DF2": -7.6, "RPBE": -16.2, "ωB97M-V": -6.0}, "spread_in_decades": 6.3}, {"celsius": 250, "log10_per_second": {"r²SCAN+rVV10": -4.6, "HSE06-D3(BJ)": -0.9, "rev-vdW-DF2": -6.1, "RPBE": -13.0, "ωB97M-V": -4.7}, "spread_in_decades": 5.2}, {"celsius": 350, "log10_per_second": {"r²SCAN+rVV10": -3.8, "HSE06-D3(BJ)": -0.7, "rev-vdW-DF2": -5.0, "RPBE": -10.8, "ωB97M-V": -3.9}, "spread_in_decades": 4.3}]}, {"of": "From the path's start over saddle 2. The molecule can desorb instead, so this doesn't rank gases by how readily they react.", "rates": [{"celsius": 150, "log10_per_second": {"r²SCAN+rVV10": 1.3, "HSE06-D3(BJ)": 1.9, "rev-vdW-DF2": 0.9, "RPBE": null, "ωB97M-V": 1.2}, "spread_in_decades": 1.0}, {"celsius": 250, "log10_per_second": {"r²SCAN+rVV10": 3.4, "HSE06-D3(BJ)": 3.9, "rev-vdW-DF2": 3.1, "RPBE": null, "ωB97M-V": 3.3}, "spread_in_decades": 0.8}, {"celsius": 350, "log10_per_second": {"r²SCAN+rVV10": 4.8, "HSE06-D3(BJ)": 5.2, "rev-vdW-DF2": 4.5, "RPBE": null, "ωB97M-V": 4.8}, "spread_in_decades": 0.7}]}, {"of": "Backwards from the path's end over saddle 2. The molecule can desorb instead, so this doesn't rank gases by how readily they react.", "rates": [{"celsius": 150, "log10_per_second": {"r²SCAN+rVV10": -2.1, "HSE06-D3(BJ)": -2.1, "rev-vdW-DF2": -0.5, "RPBE": null, "ωB97M-V": -2.5}, "spread_in_decades": 2.0}, {"celsius": 250, "log10_per_second": {"r²SCAN+rVV10": 0.5, "HSE06-D3(BJ)": 0.6, "rev-vdW-DF2": 1.9, "RPBE": null, "ωB97M-V": 0.2}, "spread_in_decades": 1.7}, {"celsius": 350, "log10_per_second": {"r²SCAN+rVV10": 2.4, "HSE06-D3(BJ)": 2.4, "rev-vdW-DF2": 3.5, "RPBE": null, "ωB97M-V": 2.1}, "spread_in_decades": 1.4}]}]}, "notes": ["Where two minima follow each other on the path, the saddle between them wasn't located. They can differ in conformation or in bonding.", "The first search's path had its top at +0.45 eV from the reactants apart in r²SCAN+rVV10, and a saddle at which none of the step's bonds was clearly changing. So the search was repeated from another seed. That gave a path whose saddles and end reach +0.45 eV, and whose reaction energy is -0.22 eV. It may have had no saddle, or a higher start. It was less sound or not clearly better, so this record gives the first. The first's reaction energy is -0.22 eV."], "states": {"about": "All of these are r²SCAN+rVV10's, unless a key names another method. An atom's number is its place in the cell, and a bonded neighbour is any atom within about 1.3 times the sum of the covalent radii, which at a saddle can be a mere contact. Energies count from the surface before the step, with any arriving gas far away. An imaginary wavenumber is from DFT's curvature along a direction that the optimiser's model gave, so its size is a lower limit. A slab's gap and edges are those of the whole thin slab at its k-points, surface states and underside included, so they aren't the material's own. Where a molecule has no bound empty level, its LUMO is a state of its box. The dipole is the whole cell's, and is positive where its positive end is on top. A bond is called parted once it's over a fifth longer than at first, so its atoms can still be bonded neighbours.", "in_order": [{"state": "the surface before the step", "is": "a minimum", "lengths_Å": {"F123–Li52": 1.99}, "bonded_neighbours_Å": {"Li52": "F110 1.95, F129 1.99, F124 1.99, F122 1.99, F123 1.99", "F123": "Li62 1.98, Li56 1.99, Li52 1.99, Li53 1.99, Li54 2.00"}, "bader_charges_e": {"Li52": 0.92, "F123": -0.91}, "gap_eV": {"r²SCAN+rVV10": 7.77, "HSE06-D3(BJ)": 8.75}, "band_edges_from_the_vacuum_eV": {"r²SCAN+rVV10": {"highest_filled": -8.18, "lowest_empty": -0.41}, "HSE06-D3(BJ)": {"highest_filled": -9.27, "lowest_empty": -0.53}}, "dipole_e_Å": -0.02}, {"state": "the arriving gas", "is": "a molecule of SiBr₄", "lengths_Å": {"Si151–Br153": 2.19}, "bonded_neighbours_Å": {"Si151": "Br154 2.19, Br153 2.19, Br152 2.19, Br155 2.19", "Br153": "Si151 2.19"}, "bader_charges_e": {"Si151": 2.72, "Br153": -0.68}, "homo_lumo_gap_eV": {"r²SCAN+rVV10": 5.37, "HSE06-D3(BJ)": 6.11}}, {"state": "the path's start", "is": "a minimum", "energy_eV": -0.45, "lengths_Å": {"Br153–Li52": 3.21, "Si151–F123": 3.74, "Si151–Br153": 2.2, "F123–Li52": 1.99}, "bonded_neighbours_Å": {"Li52": "F110 1.96, F129 1.99, F122 1.99, F123 1.99, F124 2.00", "F123": "Li56 1.99, Li62 1.99, Li52 1.99, Li53 1.99, Li54 2.00", "Si151": "Br155 2.19, Br154 2.19, Br153 2.20, Br152 2.20", "Br153": "Si151 2.20"}, "bader_charges_e": {"Li52": 0.91, "F123": -0.92, "Si151": 2.72, "Br153": -0.68, "sum over the atoms from the gas": 0.01}, "gap_eV": {"r²SCAN+rVV10": 5.28, "HSE06-D3(BJ)": 6.06}, "dipole_e_Å": 0.02, "other_bonds_since_the_reactants": "Li56–Br152 and Li62–Br154 formed"}, {"state": "saddle 1", "is": "a saddle", "energy_eV": 0.29, "lengths_Å": {"Br153–Li52": 2.81, "Si151–F123": 2.16, "Si151–Br153": 2.23, "F123–Li52": 2.21}, "angles_deg": {"Si151–Br153–Li52": 90, "F123–Li52–Br153": 69, "Br153–Si151–F123": 82, "Li52–F123–Si151": 111}, "imaginary_wavenumber_per_cm": 169, "bonded_neighbours_Å": {"Li52": "F122 1.92, F129 1.98, F124 2.01, F110 2.06, F123 2.21, Br153 2.81", "F123": "Li62 2.10, Li56 2.21, Li52 2.21, Li53 2.39, Si151 2.16", "Si151": "F123 2.16, Br154 2.23, Br153 2.23, Br152 2.23, Br155 2.28", "Br153": "Si151 2.23, Li52 2.81"}, "bader_charges_e": {"Li52": 0.92, "F123": -0.9, "Si151": 2.71, "Br153": -0.68}, "gap_eV": {"r²SCAN+rVV10": 4.09, "HSE06-D3(BJ)": 4.86}, "dipole_e_Å": -0.74, "other_bonds_since_the_reactants": "Li56–Br152 and Li62–Br154 formed, and Li53–F123 and Li54–F123 parted"}, {"state": "intermediate 1", "is": "a minimum", "energy_eV": 0.22, "lengths_Å": {"Br153–Li52": 2.75, "Si151–F123": 1.81, "Si151–Br153": 2.28, "F123–Li52": 2.38}, "other_bonds_since_the_reactants": "Li56–Br152 and Li62–Br154 formed, and Li53–F123 and Li54–F123 parted"}, {"state": "intermediate 2", "is": "a minimum", "energy_eV": 0.24, "lengths_Å": {"Br153–Li52": 2.61, "Si151–F123": 1.68, "Si151–Br153": 2.39, "F123–Li52": 2.44}, "other_bonds_since_the_reactants": "Li56–Br152 and Li62–Br154 formed, and Li54–F123, Li56–F123 and Li62–F123 parted"}, {"state": "saddle 2", "is": "a saddle", "energy_eV": 0.45, "lengths_Å": {"Br153–Li52": 2.63, "Si151–F123": 1.64, "Si151–Br153": 2.5, "F123–Li52": 3.72}, "angles_deg": {"Si151–Br153–Li52": 114, "F123–Li52–Br153": 48, "Br153–Si151–F123": 82, "Li52–F123–Si151": 100}, "imaginary_wavenumber_per_cm": 28, "bonded_neighbours_Å": {"Li52": "F122 1.84, F129 1.99, F124 2.01, F110 2.14, Br153 2.63", "F123": "Si151 1.64, Li56 1.90", "Si151": "F123 1.64, Br155 2.21, Br154 2.25, Br152 2.37, Br153 2.50", "Br153": "Si151 2.50, Li52 2.63"}, "bader_charges_e": {"Li52": 0.91, "F123": -0.91, "Si151": 2.78, "Br153": -0.71}, "gap_eV": {"r²SCAN+rVV10": 4.26, "HSE06-D3(BJ)": 5.0}, "dipole_e_Å": -0.96, "other_bonds_since_the_reactants": "Li62–Br154 and Li66–Br152 formed, and Li53–F123, Li54–F123 and Li62–F123 parted"}, {"state": "the path's end", "is": "a minimum", "energy_eV": -0.73, "lengths_Å": {"Br153–Li52": 2.57, "Si151–F123": 1.58, "Si151–Br153": 5.18, "F123–Li52": 6.47}, "bonded_neighbours_Å": {"Li52": "F122 1.87, F110 2.02, F124 2.03, F129 2.03, Br153 2.57", "F123": "Si151 1.58, Li66 2.16", "Si151": "F123 1.58, Br155 2.18, Br154 2.18, Br152 2.19", "Br153": "Li62 2.56, Li53 2.56, Li56 2.56, Li52 2.57"}, "bader_charges_e": {"Li52": 0.91, "F123": -0.88, "Si151": 2.93, "Br153": -0.87}, "gap_eV": {"r²SCAN+rVV10": 4.57, "HSE06-D3(BJ)": 5.31}, "dipole_e_Å": -0.21, "other_bonds_since_the_reactants": "Li53–Br153, Li56–Br153, Li62–Br153, Li65–Br154 and Li66–F123 formed, and Li53–F123, Li54–F123, Li56–F123 and Li62–F123 parted"}, {"state": "the surface after the step", "is": "a minimum", "lengths_Å": {"Br153–Li52": 2.55}, "bonded_neighbours_Å": {"Li52": "F122 1.87, F110 2.02, F129 2.03, F124 2.04, Br153 2.55", "Br153": "Li53 2.54, Li52 2.55, Li62 2.55, Li56 2.55"}, "bader_charges_e": {"Li52": 0.91, "Br153": -0.87}, "gap_eV": {"r²SCAN+rVV10": 5.94, "HSE06-D3(BJ)": 6.39}, "band_edges_from_the_vacuum_eV": {"r²SCAN+rVV10": {"highest_filled": -6.96, "lowest_empty": -1.02}, "HSE06-D3(BJ)": {"highest_filled": -7.52, "lowest_empty": -1.13}}, "dipole_e_Å": -0.42, "other_bonds_since_the_reactants": "Li53–Br153, Li56–Br153 and Li62–Br153 formed"}, {"state": "the leaving gas", "is": "a molecule of SiBr₃F", "lengths_Å": {"Si151–F123": 1.58}, "bonded_neighbours_Å": {"F123": "Si151 1.58", "Si151": "F123 1.58, Br154 2.18, Br152 2.18, Br155 2.18"}, "bader_charges_e": {"F123": -0.86, "Si151": 2.94}, "homo_lumo_gap_eV": {"r²SCAN+rVV10": 5.86, "HSE06-D3(BJ)": 6.57}}]}, "structures": {"about": "Positions in Å of the reacting groups and the atoms that hold them, with the vacuum along +z. The minima and saddles are r²SCAN+rVV10's. The slab is periodic in its plane, so two bonded atoms may be printed a cell apart.", "the path's start": "Li52 5.79 5.79 13.94; Li53 6.47 3.06 13.94; Li54 4.77 4.09 11.99; Li56 3.75 2.38 13.94; Li62 3.06 5.11 13.94; Li65 0.34 4.43 13.93; Li66 1.02 1.70 13.94; F110 5.79 5.79 11.98; F122 6.82 7.49 14.00; F123 4.77 4.09 13.99; F124 7.51 4.77 13.98; F129 4.09 6.82 13.98; Si151 4.25 4.19 17.70; Br152 4.02 2.13 16.97; Br153 6.18 5.01 17.03; Br154 2.62 5.43 16.90; Br155 4.18 4.19 19.89", "saddle 1": "Li52 5.83 5.87 14.08; Li53 6.57 3.01 14.00; Li54 4.77 4.09 11.84; Li56 3.70 2.32 14.08; Li62 2.99 5.16 14.05; Li65 0.33 4.43 13.93; Li66 1.01 1.70 13.94; F110 5.77 5.75 12.03; F122 6.83 7.51 13.98; F123 4.65 4.16 14.85; F124 7.48 4.74 13.93; F129 4.10 6.82 13.97; Si151 4.52 4.24 17.01; Br152 4.37 2.02 16.79; Br153 6.41 5.40 16.79; Br154 2.63 5.38 16.69; Br155 4.49 4.25 19.29", "saddle 2": "Li52 5.89 5.97 14.16; Li53 6.66 2.95 14.03; Li54 4.77 4.10 11.81; Li56 3.63 2.19 13.99; Li62 2.85 5.26 14.00; Li65 0.32 4.43 13.97; Li66 1.01 1.71 14.09; F110 5.77 5.75 12.04; F122 6.84 7.53 13.99; F123 4.21 2.99 15.61; F124 7.46 4.74 13.97; F129 4.08 6.76 13.97; Si151 3.65 3.64 17.00; Br152 1.89 2.05 16.97; Br153 5.59 5.17 16.65; Br154 2.24 5.40 16.89; Br155 4.44 3.01 18.96", "the path's end": "Li52 5.87 5.93 14.04; Li53 6.60 2.99 14.04; Li54 4.77 4.09 11.87; Li56 3.66 2.25 14.04; Li62 2.94 5.19 14.04; Li65 0.32 4.42 13.93; Li66 1.01 1.69 13.97; F110 5.77 5.76 12.04; F122 6.84 7.53 13.99; F123 1.11 1.67 16.13; F124 7.55 4.79 13.96; F129 4.08 6.87 13.96; Si151 0.22 2.36 17.24; Br152 -1.81 1.57 17.05; Br153 4.76 4.08 15.45; Br154 0.27 4.52 16.92; Br155 1.08 1.84 19.17"}, "notes_on_the_results": {"doubts": ["At saddle 2 none of the step's own bonds is clearly forming or breaking: each is either well beyond a bond's length or little changed by the unstable mode, in which F123 moves most. So it's either a very loose saddle or that of another motion on the way, such as a group's turning. Values that rest on it are this path's, and a better path may lie lower."]}, "run_times": ["search for a molecule's low forms with the learned potential OrbMol-v2, 2 runs (5 atoms): 10 to 11 s each on 8 vCPUs (AMD EPYC, Intel Xeon).", "search for the step's paths with the learned potential PET-MAD and D3(BJ), 2 runs (155 atoms): 5,738 to 8,108 s each on 16 vCPUs (AMD EPYC).", "r²SCAN+rVV10 relaxation in our DFT code, with the learned potential PET-MAD choosing the steps, 6 runs (150 to 155 atoms): 31 to 282 s each on 16 vCPUs (AMD EPYC, AMD EPYC 9755, Intel Xeon).", "r²SCAN+rVV10 single point in our DFT code, with a search for lower electronic states, 18 runs (150 to 155 atoms): 37 to 129 s each on 16 vCPUs (AMD EPYC, AMD EPYC 9755, Intel Xeon, Intel Xeon 6975P-C).", "r²SCAN+rVV10 relaxation of a molecule in our DFT code, with the learned potential PET-MAD choosing the steps, 4 runs (5 atoms): 20 to 38 s each on 8 vCPUs (AMD EPYC, AMD EPYC 9755, Intel Xeon).", "r²SCAN+rVV10 single point of a molecule in our DFT code, with a search for lower electronic states, 6 runs (5 atoms): 25 to 43 s each on 8 vCPUs (AMD EPYC, AMD EPYC 9755, Intel Xeon).", "r²SCAN+rVV10 search for saddles and their ends in our DFT code, with the learned potential PET-MAD choosing the steps, 3 runs (155 atoms): 1,839 to 11,523 s each on 16 vCPUs (Intel Xeon, Intel Xeon 6975P-C).", "rev-vdW-DF2 single point of a molecule in our DFT code, with a search for lower electronic states, 5 runs (5 atoms): 20 to 42 s each on 8 vCPUs (AMD EPYC, AMD EPYC 9755, Intel Xeon).", "RPBE single point of a molecule in our DFT code, with a search for lower electronic states, 5 runs (5 atoms): 10 to 19 s each on 8 vCPUs (AMD EPYC, AMD EPYC 9755, Intel Xeon).", "HSE06-D3(BJ) single point of a molecule in our DFT code, with a search for lower electronic states, 3 runs (5 atoms): 23 to 27 s each on 8 vCPUs (AMD EPYC 9755, Intel Xeon).", "ωB97M-V single point of a molecule in our DFT code, with a search for lower electronic states, 3 runs (5 atoms): 99 to 106 s each on 8 vCPUs (AMD EPYC 9755, Intel Xeon).", "rev-vdW-DF2 single point in our DFT code, with a search for lower electronic states, 2 runs (150 atoms): 28 to 40 s each on 16 vCPUs (AMD EPYC).", "RPBE single point in our DFT code, with a search for lower electronic states, 2 runs (150 atoms): 17 to 51 s each on 16 vCPUs (AMD EPYC, Intel Xeon).", "HSE06-D3(BJ) single point in our DFT code, with a search for lower electronic states (150 atoms): 21 s on one H200.", "ωB97M-V single point in our DFT code, with a search for lower electronic states (150 atoms): 25 s on one H200.", "rev-vdW-DF2 single points on 5 structures in our DFT code, with a search for lower electronic states, 2 runs (155 atoms): 314 to 316 s each on 16 vCPUs (AMD EPYC 9755).", "RPBE single points on 5 structures in our DFT code, with a search for lower electronic states, 2 runs (155 atoms): 234 to 294 s each on 16 vCPUs (AMD EPYC 9755, Intel Xeon).", "HSE06-D3(BJ) single points on 5 structures in our DFT code, with a search for lower electronic states, 2 runs (155 atoms): 72 to 75 s each on one H100.", "ωB97M-V single points on 5 structures in our DFT code, with a search for lower electronic states, 2 runs (155 atoms): 114 to 123 s each on one H100.", "r²SCAN+rVV10 force constants by finite differences in our DFT code, 11 runs (150 to 155 atoms): 1,010 to 3,444 s each on 16 vCPUs (AMD EPYC, AMD EPYC 9755, Intel Xeon, Intel Xeon 6975P-C).", "r²SCAN+rVV10 force constants by finite differences in our DFT code, 3 runs (5 atoms): 124 to 205 s each on 8 vCPUs (AMD EPYC 9755, Intel Xeon).", "search for bound states with the learned potential PET-MAD and D3(BJ) (155 atoms): 222 s on 16 vCPUs (Intel Xeon).", "search for low forms with the learned potential PET-MAD and D3(BJ) (150 atoms): 1,631 s on 16 vCPUs (AMD EPYC).", "HSE06-D3(BJ) single point in our DFT code, with a search for lower electronic states (150 atoms): 216 s on 16 vCPUs (Intel Xeon).", "ωB97M-V single point in our DFT code, with a search for lower electronic states (150 atoms): 703 s on 16 vCPUs (Intel Xeon).", "r²SCAN+rVV10 relaxation of a molecule in our DFT code, with the learned potential OrbMol-v2 choosing the steps, 2 runs (5 atoms): 16 to 17 s each on 16 vCPUs (AMD EPYC).", "HSE06-D3(BJ) single point of a molecule in our DFT code, with a search for lower electronic states, 2 runs (5 atoms): 11 s each on one H200.", "ωB97M-V single point of a molecule in our DFT code, with a search for lower electronic states (5 atoms): 17 s on one H100.", "ωB97M-V single point of a molecule in our DFT code, with a search for lower electronic states (5 atoms): 17 s on one H200."]}